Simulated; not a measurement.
{"formula": "SbOF", "space_group": "Pnma", "property": "band gap under pressure", "method": {"name": "r²SCAN+rVV10, from cells of slightly less and more volume with the shape and atoms relaxed, at 0 K", "program": "dft", "known_error": "In our tests of r²SCAN on nine mostly stiff crystals without moments, the gap's dE/d ln V was on average 1.0 eV from the measured one and its dE/dP 7 meV per GPa, though a soft crystal's error per GPa can be many times that."}, "notes": ["Its molecules, chains or layers are only weakly bound to one another, so the modulus, and any slope per GPa, is rough.", "The slopes leave out spin–orbit coupling, which can change them.", "The remaining notes are on the crystal's structure and ground state.", "A crystal with this formula and space group has been made, but this one began from another, predicted structure, and needn't have the same arrangement of atoms.", "The gap in r²SCAN+rVV10 is typically 20 to 30% too narrow, by our tests."], "caution": "Some of these results are doubtful; see the notes after them.", "structure": {"cell": {"a": 12.062, "b": 3.518, "c": 4.068}, "sites": [["Sb", "4c", 0.1474, 0.25, 0.2885], ["O", "4c", 0.251, 0.25, 0.905], ["F", "4c", 0.4125, 0.25, 0.4847]], "relaxed_in": "r²SCAN+rVV10", "starting_structure": "a calculated one from the Alexandria database"}, "values": {"gap_slope_with_pressure_meV_per_GPa": -16.6, "gap_slope_with_log_volume_eV": 0.48, "least_direct_gap_slope_with_log_volume_eV": 0.48, "hydrostatic_bulk_modulus_GPa": 28.9}, "ground_state": {"method": "r²SCAN+rVV10", "program": "dft", "energy_above_hull_meV_per_atom": 57, "band_gap_eV": 3.33, "band_gap_with_spin_orbit_eV": 3.27, "magnetic_order": "none"}, "notes_on_the_results": {"notes": ["With 2% less and more volume (steps of 0.02 in ln V), and the shape and atoms relaxed, the pressure changes by +0.63 and −0.53 GPa, which is a bulk modulus of 28.9 GPa. Each 1% of volume changes a by 0.57%, b by 0.00% and c by 0.43%.", "The r²SCAN+rVV10 gap changes by −11 meV when squeezed and by +8 meV when stretched, so dE/d ln V is 0.48 eV and dE/dP is −16.6 meV per GPa.", "The gap stays direct, so the least direct gap has nearly the same slope.", "A small strain leads to a lower energy, so the structure may be unstable, and these results are for it with its symmetry kept.", "A slope of under 1 eV in the volume is within the method's error, so even its sign is unsure.", "The remaining notes are on the crystal's structure and ground state.", "The crystal's relaxation moved far from the starting structure.", "The crystal lies 57 meV per atom above another structure of this formula, a measured one (COD 1528321) in space group Pnma too, whose strongest bonds, judged by their lengths, form chains."]}, "run_times": {"this_property": ["r²SCAN+rVV10 relaxation in a fixed cell, 6 runs (12 atoms, 224 k-points): from 5 s (1 step) to 21 s (5 steps) on 16 vCPUs, summing to 74 s.", "r²SCAN+rVV10 single point with band energies, 3 runs (12 atoms, 48 k-points): from 13 s (bands at 30 k-points) to 19 s (bands at 42 k-points) on 4 vCPUs (Intel Xeon), summing to 47 s.", "Together these used 23 vCPU-minutes."]}}